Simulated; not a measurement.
{"formula": "CaAl2O4", "space_group": "P2_1/m", "property": "point defect", "of": {"defect": "Al on Ca's site"}, "method": {"name": "r²SCAN supercell at one k-point, searched from several starting structures in PBEsol, relaxed in VASP, given its energies by single points in our DFT code, corrected for its size, and set against HSE06's band edges", "program": "VASP 6.6.1 for the supercells' structures, with our DFT code for their energies, our DFT code for the band edges and the permittivity, and pydefect 0.10.1 for the correction", "known_error": "This sort of defect wasn't checked systematically, but donors' levels deeper than 0.1 eV were 0.4 eV from measured ones on average, and anion vacancies' 0.6 eV; formation energies were 0.5 eV off for Schottky and Frenkel pairs, nearly all in halides, and a like calculation of neutral oxygen vacancies was 0.8 eV off. All those tests but the oxygen vacancies' had VASP's energies for the supercells, and not our DFT code's. The cells weren't relaxed again in our DFT code, which would usually change the energies only slightly. A capture's relaxation and emission peak are more sensitive to that."}, "notes": ["Charges from +1 to −3 were calculated, in a supercell of 112 atoms whose images lie 11.0 Å apart. There, at one mean-value k-point, away from Γ, VASP relaxed 17 defect structures with PBEsol, and then, with r²SCAN, the best at each charge that the defect held. A relaxation stops, often at its first step in the second functional, once it is predicted to gain under 4 meV more in the first or 8 meV in the second, and that gain is counted. One that runs out of steps may have up to 50 meV left. The size correction (after Kumagai and Oba) uses a static permittivity of 8.9 to 10.4 by axis.", "The remaining notes are on the crystal's structure and ground state.", "The gap in r²SCAN is typically 20 to 30% too narrow, by our tests."], "values": {"host_band_gap_eV": 6.88, "stable_charges": [1, 0, -1, -2], "transition_levels": [{"charges": "+1/0", "above_valence_band_eV": 4.9, "below_conduction_band_eV": 1.98}, {"charges": "0/-1", "above_valence_band_eV": 5.36, "below_conduction_band_eV": 1.53}, {"charges": "-1/-2", "above_valence_band_eV": 6.54, "below_conduction_band_eV": 0.34}], "formation_energy_with_fermi_level_at_valence_band_top_eV": {"+1": -1.47, "0": 3.43, "-1": 8.78, "-2": 15.32, "-3": 22.66}, "formation_energy_with_fermi_level_in_mid_gap_eV": 1.97, "growth_for_these_energies": {"favours_the_defect": "most", "chemical_potentials_from_elements_at_0_K_eV": {"Al": 0.0, "Ca": -1.23}, "in_equilibrium_with": ["elemental Al", "solid Al₂O₃ from the Materials Project"]}, "opposite_growth": {"chemical_potentials_from_elements_at_0_K_eV": {"Al": -6.75, "Ca": -5.39}, "in_equilibrium_with": ["O₂ gas at 1000 K and 1 bar", "solid Ca₅Al₆O₁₄ from the Materials Project"], "adds_to_formation_energy_eV": 2.58}, "unpaired_electrons": {"+1": 0, "0": 1, "-1": 0, "-2": 1}, "capture_of_a_carrier": {"charge_before": 0, "captures": "hole", "zero_phonon_line_eV": 4.9, "relaxation_energy_eV": 1.63, "mean_phonon_energy_meV": 64, "huang_rhys_factor": 25.4, "classical_barrier_to_nonradiative_capture_eV": 1.64, "emission_peak_if_radiative_eV": 3.27, "emission_width_at_300_K_eV": 0.83}}, "structure": {"cell": {"a": 5.559, "b": 3.762, "c": 7.052, "beta": 101.4}, "sites": [["Ca", "2e", 0.2312, 0.25, 0.4282], ["Al", "2e", 0.3464, 0.25, 0.8712], ["Al", "2e", 0.8442, 0.25, 0.8877], ["O", "2e", 0.0424, 0.25, 0.6969], ["O", "2e", 0.1433, 0.25, 0.0746], ["O", "2e", 0.5568, 0.25, 0.6934], ["O", "2e", 0.6421, 0.25, 0.0715]], "relaxed_in": "r²SCAN", "starting_structure": "a calculated one from the Materials Project"}, "ground_state": {"method": "r²SCAN", "program": "our DFT code", "energy_above_hull_meV_per_atom": 0, "magnetic_order": "none"}, "notes_on_the_results": {"notes": ["Aligned by the mean electrostatic potential, HSE06's valence-band top lies 0.81 eV below r²SCAN's, and its conduction-band bottom 0.36 eV above r²SCAN's, whose gap is 5.71 eV with the supercell's settings. Unless it is said below, a deep level stays put while those edges move, so its depth changes by that edge's shift.", "The formation energies and levels are from single points in our DFT code with r²SCAN, at the same k-point, on the structures that VASP relaxed: the perfect cell's and the defect's at charges of +1, 0, −1, −2 and −3. The elements' energies are our DFT code's too, as the chemical potentials are. The structures, the spins, the orbitals that decide which states count and the relaxation that follows a capture are VASP's. So are r²SCAN's own gap and band edges above, and the energy by which the perfect crystal traps a carrier, which therefore compares only roughly with the energies here.", "At a charge of +1, it has 4 O at 1.85 to 1.91 Å, where Ca had 7 O at 2.33 to 2.47 Å, and lies 0.6 Å off the site, and one O atom has moved 0.7 Å towards the defect's site. At a charge of 0, with one unpaired electron and 48% of the atoms' spin on one Al, it has 4 O at 1.88 to 2.54 Å, where Ca had 7 O at 2.33 to 2.47 Å, and lies 0.7 Å off the site. At a charge of −1, it has 2 O at 1.96 Å, where Ca had 7 O at 2.33 to 2.47 Å, and lies 0.6 Å off the site. At a charge of −2, with one unpaired electron and 44% of the atoms' spin on one Al and two Ca, it has 2 O at 1.98 Å, where Ca had 7 O at 2.33 to 2.47 Å, and lies 0.7 Å off the site.", "At a charge of 0 the defect can capture a hole from the valence-band top, which frees 4.90 eV. The atoms then move, by 4.1 amu^½ Å in mass-weighted distance, and give 1.63 eV to phonons, so the emission peaks at 3.27 eV. Of that relaxation, 0.48 eV is the correction for the cell's size, mostly for the ions' polarisation beyond it. The motion and its forces are only those within the cell. By the forces that set off that motion, the phonons' mean energy is 64 meV, and so the Huang–Rhys factor is 25. That makes the band 0.76 eV wide at half its height in the cold, and 0.83 eV at 300 K. The two states' parabolas cross 1.6 eV up, which is the classical barrier to capture without light. Any error in HSE06's gap passes into these energies. Stiff modes rule the phonons' mean energy, so the Huang–Rhys factor is a lower bound. The hole is taken from its band's edge, though by this method it first traps itself in this crystal, by 0.69 eV, which would lower the zero-phonon line by as much. In our tests in GaN, this method's emission peaks were 0.15 to 0.9 eV too low.", "O₂ is taken as no richer than at 1000 K and 1 bar, and all else is at 0 K. With the Fermi level less than 1.47 eV above the valence-band top its energy is below zero, so it would form until it had pushed the Fermi level back.", "At a charge of −3, where it isn't stable, the last carriers may be the band's own, which only so small a cell holds near the defect. The size correction reaches 1.6 eV, so the energy at a charge of −3 is less sure. The level (−1/−2) lies inside r²SCAN's own conduction band, and would leave the gap if it moved with that edge to HSE06's. By this method, the last electron at a charge of −2 is bound hardly more deeply, if at all, than one that traps itself in the perfect crystal, which gains 0.47 eV with its self-interaction avoided. So it may belong or pass to the host, and that charge may not be stable. This Al has its usual valence at a charge of +1, so at −2 the last electrons may be trapped on the host's atoms beside it. Places off the site weren't searched at a charge of +1, and so small an ion may lie lower at one. Only the nearest neighbours are listed, so longer bonds may be left out. HSE06 often makes so wide a gap too narrow, by a few tenths of an eV or, in the widest, by over 2 eV, so levels may lie further from one edge or both than is given, and one just inside the true gap may be missed. The edges' error also passes into the formation energies of charged states, and of those with a shallow or localised carrier."]}, "run_times": {"this_property": ["Our DFT code, r²SCAN single point, 7 runs: from 4 s (14 atoms, 60 k-points) to 79 s (112 atoms, 1 k-point) on 4 vCPUs, summing to 6.0 min.", "Our DFT code, HSE06 single point with band energies (14 atoms, 36 k-points, bands at 4 k-points): 27 s on 16 vCPUs (AMD EPYC).", "Our DFT code, r²SCAN single point with band energies (14 atoms, 128 k-points, bands at 4 k-points): 10 s on 4 vCPUs (AMD EPYC).", "Our DFT code, r²SCAN DFPT Γ-point phonons, permittivity and Born charges with their ground state (14 atoms, 60 k-points, further k-points of its own for the field's response): 17 s on 16 vCPUs (AMD EPYC).", "pydefect, finite-size charge corrections, 20 runs: 2 to 3 s each on 4 vCPUs (AMD EPYC), summing to 41 s.", "Its runs, timed or not, include those on the perfect crystal, and any on an element, but not those behind its hull of competing phases."]}}